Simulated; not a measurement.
{"formula": "Ba2SrV2O8", "space_group": "R3m", "property": "band gap", "method": {"name": "HSE06, without phonons or spin–orbit coupling, but for the values that name the coupling", "program": "dft"}, "notes": ["Coordinates of k are in the reciprocal axes of the conventional cell."], "structure": {"cell": {"a": 5.728, "c": 20.931}, "sites": [["Ba", "3a", 0, 0, 0], ["Ba", "3a", 0, 0, 0.2041], ["Sr", "3a", 0, 0, 0.4094], ["V", "3a", 0, 0, 0.6121], ["V", "3a", 0, 0, 0.7957], ["O", "3a", 0, 0, 0.5304], ["O", "3a", 0, 0, 0.8766], ["O", "9b", 0.1628, 0.8372, 0.7687], ["O", "9b", 0.1714, 0.8286, 0.3075]], "relaxed_in": "r²SCAN", "starting_structure": "a calculated one from the Materials Project"}, "values": {"band_gap_eV": 5.35, "gap_type": "indirect", "valence_top_at": "zone-boundary point k = (0, 0, 1.5)", "conduction_bottom_at": "zone-boundary point k = (0.5, 0, 0.5)", "least_direct_gap_eV": 5.5, "least_direct_gap_at": "zone-boundary point k = (0.5, 0, 0.5)", "band_gap_with_spin_orbit_eV": 5.34}, "ground_state": {"method": "r²SCAN", "program": "dft", "energy_above_hull_meV_per_atom": 9, "band_gap_eV": 4.15, "magnetic_order": "none"}, "notes_on_the_results": {"notes": ["The gap with spin–orbit coupling is HSE06's, less the 0.01 eV that the coupling takes from the gap in r²SCAN on this structure."], "on_the_method": {"known_error": "In our tests on 35 oxides of early transition metals to which it gave over 4 eV, HSE06's gap was always wider than the measured one, mostly an edge of absorption, by 1.0 eV on average."}}, "run_times": {"this_property": ["HSE06 single point with band energies (13 atoms, 36 k-points, bands at 3 k-points): 24 s on 16 vCPUs (AMD EPYC).", "r²SCAN+SOC single point with band energies (13 atoms, 4×4×4 k-mesh, with a search for the band edges over many further k-points): 25 s on 16 vCPUs (AMD EPYC).", "Together these used 13 vCPU-minutes.", "Of these, the runs added for a study of the band edges with spin–orbit coupling (methods run: r²SCAN+SOC) used 6.7 vCPU-minutes.", "A calculation may also rest on runs that weren't added for it."]}}